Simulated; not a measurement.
{"material": "amorphous SiO₂/largely crystalline HfO₂ with an oxide layer of Ga, at 3.6×10¹⁴ cations/cm²", "family": "thinner and thicker dipole layers between amorphous silica and largely crystalline hafnia", "design": {"dopant": "Ga", "codopant": null, "share": 50, "cations": 4}, "added_cations_1e14_per_cm2": {"Ga": 3.63}, "method": "Learned potentials made this structure. NEP89 quenched the two films, and PET-MAD relaxed them, and then, with every mass set to 25 u, melted the middle of the stack at 5000 K, held it at 3200 K for 4.5 ps, cooled it to 1400 K in 9 ps and then to 100 K, and relaxed it. r²SCAN at 500 eV (PAW, Γ point, dipole correction) then relaxed it for up to 12 steps, towards 0.12 eV/Å. Atoms tagged 0 stayed where the potentials put them, and those tagged 2 moved as one body. The undoped stacks' and crystalline oxides' values were calculated beforehand in the DFT code, with the same PAW files. A threshold shift is the vacuum step of a blank, which is the same stack with a layer of HfO₂, less this stack's. The blank's layer has as many cations as this one. What HSE06 adds to the blank is taken from a blank with eight. No cell was tested for whether bonds still join the silica to the hafnia.", "check_against_measurements": "At this dose the method failed its check. With La, Al and Y, mean shifts from the blank were 0.165 V off, where predicting no shift gives 0.166, though the three came out in the measured order. From the stack with no layer, which wasn't the check's zero, they were 0.05 V off. The measured values were interpolated or scaled from other doses, and the other elements and quantities are unchecked at this one. No measured shift was compared for Ga.", "limits": "There is no silicon channel, gate metal or fixed charge, and the layer was put at the interface by hand. The potentials have no explicit long-range electrostatics. PET-MAD's energies favour large dipoles more than r²SCAN's do, so it probably exaggerates differences between layers. The slab's free faces can set its gap. The melt's height is fixed by an assumed volume for each oxide, which the added thickness mostly repeats.", "note": "This is one small glass. Its step scatters from glass to glass by 0.6 to 1.2 V, depending on the layer, so only the mean of many is a prediction. A state's shares are as the DFT code divides it among the atoms, and another division would give other shares.", "zero_of_the_shifts": "The blank only adds HfO₂ to HfO₂, which should shift nothing, yet its vacuum step lies 0.21 ± 0.05 V from that of the stack with no layer, for an unknown cause. So the zero of these shifts is unsure by about that much, and those from the blank were mostly more negative than the measured ones.", "threshold_shift_of_all_cells_V": {"mean": 0.1, "standard_error": 0.074, "cells": 126, "mean_from_the_stack_with_no_layer": 0.311}, "r2SCAN": {"vacuum_step_hafnia_less_silica_eV": -1.29, "slab_gap_eV": 4.372, "highest_filled_state_shares": {"Si": 0.0, "O": 0.95, "Hf": 0.05, "Ga": 0.0}, "lowest_empty_state_shares": {"Si": 0.01, "O": 0.42, "Hf": 0.55, "Ga": 0.02}, "threshold_shift_V": 0.109, "largest_force_left_eV_per_angstrom": 0.082, "dopants": {"Ga": {"effective_coordination_number": 3.66, "oxygen_bond_angstrom": 1.829, "share_of_its_oxygens_on_Si": 0.75, "share_of_its_oxygens_on_Hf": 0.38}}, "Si_O_Si_bridges": 39, "oxygens_on_one_Si": 18, "O_O_bonds": 0}, "structure_from_the_learned_potentials": {"cell_angstrom": [10.5, 10.5, 28.0], "elements": "Si Si O O O Si O Si Si O O Si O O Si O O O O O O Si O O Si Si Si Si O O O Si O O O O Si O Si O O O O O Si O O O Si O O Si O Si O O Si O O O Si O Si O O O O O Si O Si O O O O Hf O Hf O Hf O O Hf O Hf Hf O O Hf O O O Hf O Hf O Hf O O O Hf O Hf O Hf Hf O Hf O O O O O O O O O O O O Hf O O O O Hf Hf O O Hf O O O Hf Hf Hf O Hf O O Hf O O O O Ga Ga Ga O O Ga O O O", "tags": "0110110001000111101101101011110110011101111111001001001110100000110001002121111122221222211212122111112211122121112121212212121212222122211122111111111111", "positions_angstrom": [[5.265, 9.789, 6.428], [7.549, 5.756, 9.459], [0.901, 5.305, 13.581], [4.364, 3.748, 6.833], [8.617, 5.31, 10.601], [1.828, 5.565, 12.24], [2.082, 4.79, 7.483], [4.171, 7.804, 8.441], [0.012, 1.104, 7.155], [3.317, 9.505, 12.09], [4.382, 6.175, 8.161], [0.307, 8.926, 6.163], [2.952, 1.602, 7.638], [4.516, 3.641, 13.728], [8.956, 9.099, 11.406], [8.026, 10.304, 14.144], [6.686, 5.83, 12.947], [5.263, 8.869, 7.805], [0.511, 1.74, 16.716], [8.499, 0.081, 11.097], [6.665, 4.502, 8.954], [3.762, 8.034, 11.608], [1.781, 2.923, 9.393], [0.81, 10.486, 6.267], [0.415, 0.006, 13.069], [8.231, 9.89, 6.4], [4.92, 7.5, 15.968], [6.586, 7.057, 11.928], [2.653, 4.169, 12.022], [1.333, 0.664, 11.895], [0.596, 0.721, 8.653], [7.985, 3.809, 15.58], [9.994, 3.309, 11.559], [3.448, 6.298, 5.792], [4.139, 8.991, 5.502], [7.823, 8.148, 12.332], [2.89, 0.459, 11.567], [7.475, 2.516, 10.287], [2.056, 1.378, 8.971], [2.765, 6.872, 12.152], [9.252, 8.271, 10.036], [10.191, 9.168, 12.477], [6.618, 6.785, 10.335], [8.215, 4.857, 16.759], [10.066, 4.622, 10.543], [3.727, 1.686, 12.19], [1.498, 8.148, 5.372], [10.365, 4.466, 8.96], [7.375, 1.24, 14.429], [6.758, 9.815, 5.742], [2.825, 8.132, 7.583], [6.141, 3.236, 9.852], [8.307, 6.558, 8.253], [2.994, 7.885, 5.975], [3.889, 8.007, 10.002], [2.969, 0.506, 9.957], [4.027, 3.282, 12.227], [8.932, 0.849, 6.792], [3.791, 8.608, 16.416], [9.318, 9.075, 5.474], [3.603, 5.219, 7.053], [0.397, 2.699, 7.044], [4.455, 2.186, 7.44], [5.073, 0.924, 6.602], [5.115, 3.668, 11.076], [0.721, 5.634, 11.063], [5.297, 2.321, 8.838], [10.45, 8.149, 7.582], [1.056, 3.74, 8.153], [5.224, 7.85, 12.246], [9.045, 8.014, 8.411], [8.076, 9.159, 7.833], [2.132, 5.666, 22.568], [9.163, 9.698, 19.016], [9.127, 5.666, 22.565], [1.892, 8.3, 17.017], [8.04, 2.178, 15.68], [3.944, 5.457, 18.374], [10.402, 7.106, 17.361], [7.272, 0.708, 18.425], [9.12, 2.856, 22.624], [2.126, 0.415, 22.574], [0.378, 1.707, 22.202], [0.382, 0.454, 20.618], [4.955, 2.485, 15.919], [9.134, 9.545, 21.105], [9.132, 0.417, 22.576], [0.377, 3.18, 20.816], [3.879, 6.955, 22.2], [0.676, 4.694, 16.729], [9.016, 7.667, 15.238], [5.629, 8.105, 22.627], [7.389, 5.583, 18.439], [5.625, 0.415, 22.561], [8.925, 8.669, 17.238], [7.387, 0.448, 20.618], [2.13, 4.293, 21.097], [9.189, 4.804, 19.055], [8.992, 1.733, 18.585], [2.091, 4.367, 18.932], [1.945, 3.114, 17.204], [1.683, 2.753, 14.682], [9.124, 4.291, 21.098], [7.365, 5.702, 20.618], [0.475, 5.642, 18.543], [3.804, 0.474, 18.49], [2.337, 6.793, 18.272], [5.622, 4.295, 21.101], [2.132, 2.858, 22.625], [6.367, 4.042, 15.323], [2.129, 8.108, 22.626], [7.777, 7.419, 18.201], [3.243, 1.343, 16.414], [9.216, 4.282, 14.569], [7.384, 8.426, 20.815], [0.33, 9.664, 17.047], [5.624, 5.663, 22.579], [5.545, 10.021, 18.995], [3.867, 0.446, 20.613], [5.666, 4.579, 18.998], [5.63, 9.537, 21.097], [5.622, 2.856, 22.625], [2.351, 9.636, 18.774], [3.88, 8.422, 20.807], [1.473, 7.32, 15.334], [3.874, 1.706, 22.194], [0.128, 3.254, 13.576], [3.876, 3.17, 20.8], [3.764, 4.012, 16.897], [7.378, 6.955, 22.202], [0.382, 8.426, 20.805], [0.384, 5.703, 20.613], [7.372, 3.176, 20.806], [0.158, 0.691, 18.475], [0.382, 6.959, 22.196], [2.131, 9.544, 21.099], [3.883, 5.699, 20.616], [10.457, 6.188, 15.376], [2.11, 1.76, 18.726], [6.236, 8.126, 15.304], [7.375, 1.709, 22.196], [9.134, 8.105, 22.628], [5.234, 6.614, 17.363], [5.59, 1.777, 17.676], [5.799, 1.138, 14.811], [8.394, 1.814, 11.629], [7.671, 8.569, 14.345], [5.451, 5.199, 14.133], [1.321, 10.129, 14.356], [4.356, 6.379, 14.925], [1.617, 1.027, 15.408], [7.652, 10.119, 16.878], [7.527, 2.224, 13.148], [10.036, 1.339, 13.422]]}, "structure_after_r2SCAN": {"cell_angstrom": [10.5, 10.5, 28.0], "elements": "Si Si O O O Si O Si Si O O Si O O Si O O O O O O Si O O Si Si Si Si O O O Si O O O O Si O Si O O O O O Si O O O Si O O Si O Si O O Si O O O Si O Si O O O O O Si O Si O O O O Hf O Hf O Hf O O Hf O Hf Hf O O Hf O O O Hf O Hf O Hf O O O Hf O Hf O Hf Hf O Hf O O O O O O O O O O O O Hf O O O O Hf Hf O O Hf O O O Hf Hf Hf O Hf O O Hf O O O O Ga Ga Ga O O Ga O O O", "tags": "0110110001000111101101101011110110011101111111001001001110100000110001002121111122221222211212122111112211122121112121212212121212222122211122111111111111", "positions_angstrom": [[5.265, 9.789, 6.428], [7.577, 5.741, 9.464], [1.077, 5.28, 13.555], [4.364, 3.748, 6.833], [8.659, 5.299, 10.604], [1.953, 5.554, 12.195], [2.082, 4.79, 7.483], [4.171, 7.804, 8.441], [0.012, 1.104, 7.155], [3.442, 9.521, 12.071], [4.382, 6.175, 8.161], [0.307, 8.926, 6.163], [2.952, 1.602, 7.638], [4.67, 3.603, 13.731], [9.039, 9.088, 11.389], [8.277, 10.239, 14.099], [6.828, 5.809, 12.934], [5.263, 8.869, 7.805], [0.812, 1.685, 16.706], [8.582, 0.066, 11.078], [6.665, 4.502, 8.954], [3.861, 8.04, 11.61], [1.782, 2.923, 9.392], [0.81, 10.486, 6.267], [0.529, -0.026, 13.032], [8.231, 9.89, 6.4], [5.22, 7.441, 15.988], [6.684, 7.048, 11.94], [2.799, 4.17, 11.99], [1.425, 0.649, 11.849], [0.596, 0.721, 8.653], [8.235, 3.722, 15.53], [10.067, 3.27, 11.502], [3.448, 6.298, 5.792], [4.139, 8.991, 5.502], [7.936, 8.128, 12.319], [2.986, 0.456, 11.531], [7.548, 2.468, 10.202], [2.056, 1.378, 8.971], [2.842, 6.888, 12.133], [9.3, 8.255, 10.02], [10.31, 9.146, 12.418], [6.672, 6.781, 10.346], [8.497, 4.733, 16.732], [10.111, 4.617, 10.542], [3.82, 1.679, 12.164], [1.498, 8.148, 5.372], [10.365, 4.466, 8.96], [7.608, 1.166, 14.378], [6.758, 9.815, 5.742], [2.825, 8.132, 7.583], [6.202, 3.204, 9.828], [8.307, 6.558, 8.253], [2.994, 7.885, 5.975], [3.947, 8.012, 10.004], [3.017, 0.515, 9.922], [4.157, 3.262, 12.236], [8.932, 0.849, 6.792], [4.121, 8.578, 16.448], [9.318, 9.075, 5.474], [3.603, 5.219, 7.053], [0.397, 2.699, 7.044], [4.455, 2.186, 7.44], [5.073, 0.924, 6.602], [5.249, 3.641, 11.096], [0.803, 5.596, 11.055], [5.297, 2.321, 8.838], [10.45, 8.149, 7.582], [1.056, 3.74, 8.153], [5.312, 7.823, 12.26], [9.045, 8.014, 8.411], [8.076, 9.159, 7.833], [2.502, 5.568, 22.533], [9.536, 9.591, 18.98], [9.497, 5.568, 22.53], [2.22, 8.21, 17.019], [8.271, 2.09, 15.638], [4.297, 5.352, 18.346], [10.754, 7.046, 17.361], [7.603, 0.612, 18.384], [9.491, 2.759, 22.589], [2.496, 0.318, 22.539], [0.748, 1.61, 22.167], [0.752, 0.356, 20.584], [5.237, 2.382, 15.887], [9.504, 9.447, 21.07], [9.502, 0.319, 22.541], [0.748, 3.082, 20.781], [4.25, 6.858, 22.166], [1.006, 4.629, 16.687], [9.333, 7.611, 15.208], [5.999, 8.008, 22.593], [7.745, 5.486, 18.427], [5.995, 0.318, 22.526], [9.272, 8.583, 17.21], [7.757, 0.351, 20.583], [2.5, 4.196, 21.062], [9.55, 4.711, 19.014], [9.328, 1.625, 18.574], [2.431, 4.26, 18.896], [2.268, 3.037, 17.171], [1.88, 2.673, 14.579], [9.495, 4.193, 21.064], [7.735, 5.604, 20.584], [0.83, 5.554, 18.51], [4.156, 0.355, 18.454], [2.686, 6.684, 18.241], [5.992, 4.198, 21.066], [2.502, 2.76, 22.59], [6.62, 3.964, 15.27], [2.5, 8.01, 22.592], [8.135, 7.317, 18.154], [3.505, 1.287, 16.308], [9.448, 4.196, 14.516], [7.754, 8.328, 20.781], [0.693, 9.6, 17.004], [5.995, 5.566, 22.544], [5.906, 9.921, 18.969], [4.237, 0.349, 20.578], [6.021, 4.474, 18.96], [6.0, 9.44, 21.062], [5.992, 2.758, 22.59], [2.691, 9.534, 18.774], [4.25, 8.325, 20.773], [1.796, 7.246, 15.323], [4.244, 1.609, 22.16], [0.337, 3.197, 13.493], [4.246, 3.072, 20.765], [4.084, 3.926, 16.856], [7.749, 6.858, 22.168], [0.752, 8.328, 20.771], [0.754, 5.606, 20.579], [7.742, 3.078, 20.771], [0.503, 0.603, 18.451], [0.752, 6.862, 22.162], [2.501, 9.446, 21.064], [4.254, 5.602, 20.582], [10.777, 6.127, 15.357], [2.477, 1.658, 18.679], [6.539, 8.032, 15.311], [7.745, 1.612, 22.162], [9.504, 8.008, 22.593], [5.548, 6.554, 17.371], [5.883, 1.652, 17.637], [6.038, 1.028, 14.765], [8.492, 1.814, 11.553], [7.953, 8.511, 14.359], [5.65, 5.133, 14.146], [1.471, 10.086, 14.285], [4.601, 6.331, 14.97], [1.846, 0.967, 15.34], [7.996, 10.03, 16.84], [7.692, 2.173, 13.113], [10.179, 1.319, 13.4]]}, "run_times": ["melt and quench of 2 cells with the learned potential PET-MAD, 64 runs (154 atoms): 1,950 to 4,652 s each on 4 vCPUs (AMD EPYC, Intel Xeon).", "r²SCAN relaxation, 128 runs (154 atoms): 86 to 663 s each on 16 vCPUs (AMD EPYC, Intel Xeon).", "HSE06 single point, 4 runs (154 atoms): 330 to 685 s each on 16 vCPUs (AMD EPYC, Intel Xeon)."]}